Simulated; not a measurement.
{"formula": "C9H11ClFNPd", "space_group": "P-1", "property": "spin–orbit splittings at the band edges", "method": {"name": "r²SCAN with spin–orbit coupling", "program": "dft", "known_error": "In our tests on 11 semiconductors with no atom heavier than tellurium, r²SCAN's split-off energies were typically 5% under the measured ones (in Carrier and Wei, arXiv:cond-mat/0403409), while its gaps are usually too narrow, and its spin splittings have had only one test against measurement (Sakano et al., arXiv:1205.3005)."}, "notes": ["The bands, and so the gap, were made self-consistent with spin–orbit coupling, with no atom moved.", "The crystal has an inversion, which with time reversal keeps every level twofold, so no band's spins are split.", "Coordinates of k are in the reciprocal axes of the conventional cell.", "The remaining notes are on the crystal's structure and ground state.", "In a crystal of molecules, the gap in r²SCAN+rVV10 was typically 35 to 45% narrower than by G₀W₀ in our tests."], "structure": {"cell": {"a": 6.991, "b": 7.883, "c": 9.474, "alpha": 70.8, "beta": 72, "gamma": 80.54}, "sites": [["N", "2i", 0.2297, 0.3038, 0.3305], ["H", "2i", -0.0079, 0.3066, 0.5315], ["H", "2i", 0.043, 0.532, 0.6423], ["H", "2i", 0.0729, 0.7636, 0.6074], ["H", "2i", 0.1528, 0.2836, 0.1362], ["H", "2i", 0.1593, 0.5646, 0.8906], ["H", "2i", 0.2148, 0.0269, 0.3678], ["H", "2i", 0.2486, 0.0674, 0.9348], ["H", "2i", 0.2707, 0.0812, 0.5182], ["H", "2i", 0.3598, 0.9051, 0.1735], ["H", "2i", 0.4127, 0.2881, 0.1134], ["H", "2i", 0.4585, 0.0935, 0.3397], ["Pd", "2i", 0.384, 0.487, 0.3622], ["C", "2i", 0.0126, 0.3306, 0.4078], ["C", "2i", 0.1975, 0.8231, 0.9047], ["C", "2i", 0.1991, 0.637, 0.9559], ["C", "2i", 0.2519, 0.9218, 0.9809], ["C", "2i", 0.2559, 0.547, 0.0917], ["C", "2i", 0.2633, 0.3474, 0.1593], ["C", "2i", 0.2983, 0.1144, 0.3932], ["C", "2i", 0.3127, 0.8291, 0.1149], ["C", "2i", 0.3158, 0.6418, 0.1716], ["Cl", "2i", 0.4444, 0.2979, 0.6125], ["F", "2i", 0.1391, 0.9125, 0.7738]], "relaxed_in": "r²SCAN+rVV10", "starting_structure": "a measured one from the Crystallography Open Database"}, "values": {"r²SCAN_gap_without_the_coupling_eV": 3.02, "r²SCAN_gap_with_the_coupling_eV": 2.97, "valence_top_at": "zone-boundary point k = (0.5, 0.5, 0)", "conduction_bottom_at": "near k = (0.21, 0.12, 0)", "valence_spin_splitting_meV": 0, "valence_spin_splitting_coefficient_α_eV_Å": 0, "conduction_spin_splitting_meV": 0, "conduction_spin_splitting_coefficient_α_eV_Å": 0}, "ground_state": {"method": "r²SCAN+rVV10", "program": "dft", "energy_above_hull_meV_per_atom": 219, "magnetic_order": "none"}, "notes_on_the_results": {"notes": ["Without the coupling, neither edge is a threefold level that lies clear of the other bands, so no split-off energy is given."]}, "run_times": {"this_property": ["r²SCAN single point, 2 runs (48 atoms): 6 s (24 k-points) and 15 s (96 k-points) on 16 vCPUs (AMD EPYC).", "r²SCAN single point with band energies, 3 runs (48 atoms, 24 k-points): from 9 s (bands at 17 k-points) to 77 s (bands at 108 k-points) on 16 vCPUs, summing to 1.8 min.", "r²SCAN+SOC single point with band energies (48 atoms, 24 k-points, with a search for the band edges over many further k-points): 19 s on 16 vCPUs (AMD EPYC).", "Together these used 39 vCPU-minutes."]}}